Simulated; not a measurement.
{"formula": "Ti3O5(OH)2", "space_group": "C2/m", "property": "relaxed structure and ground state", "method": {"name": "PBE", "program": "VASP 6.6.1", "in_general": "The crystal is relaxed with density functional theory in VASP, a plane-wave PAW code, using PBE, a GGA functional, with spin. DFT starts from a learned potential's guess (PET-MAD or PET-OMat) where that lies near the starting structure, and from the starting structure too where the guess goes far. A few collinear magnetic orders are tried wherever a moment survives, and the relaxation keeps the starting symmetry unless such an order lowers it. All this is at 0 K, for perfectly ordered crystals, without zero-point energy, spin–orbit coupling, a Hubbard U or long-range dispersion forces. VASP gives the energies, forces and stresses, and our own optimiser moves the atoms and the cell, with the stress corrected for the finite cutoff."}, "values": {"volume_Å3_per_atom": 12.03, "density_g_per_cm3": 2.96, "formation_energy_eV_per_atom": -2.485, "band_gap_eV": 3.12, "least_direct_gap_eV": 3.18, "magnetic_order": "none"}, "structure": {"cell": {"a": 16.34, "b": 3.762, "c": 9.528, "beta": 99.66}, "sites": [["Ti", "4i", 0.1262, 0, 0.3443], ["Ti", "4i", 0.1755, 0, 0.011], ["Ti", "4i", 0.2288, 0, 0.7135], ["O", "4i", 0.0188, 0, 0.3492], ["O", "4i", 0.0835, 0, 0.1103], ["O", "4i", 0.1355, 0, 0.8268], ["O", "4i", 0.1711, 0, 0.5415], ["O", "4i", 0.2401, 0, 0.2466], ["O", "4i", 0.2928, 0, 0.9576], ["O", "4i", 0.3444, 0, 0.6724], ["H", "4i", 0.0234, 0, 0.0969], ["H", "4i", 0.039, 0, 0.7019]], "relaxed_in": "PBE", "starting_structure": "a calculated one from the Materials Project", "before_relaxation": {"space_group": "C2/m", "cell": {"a": 16.74, "b": 3.778, "c": 9.507, "beta": 100.28}, "sites": [["Ti", "4i", 0.1271, 0, 0.3397], ["Ti", "4i", 0.1771, 0, 0.007], ["Ti", "4i", 0.2311, 0, 0.7113], ["O", "4i", 0.0217, 0, 0.3448], ["O", "4i", 0.0868, 0, 0.1059], ["O", "4i", 0.1393, 0, 0.8204], ["O", "4i", 0.1746, 0, 0.5368], ["O", "4i", 0.2386, 0, 0.2476], ["O", "4i", 0.2925, 0, 0.9601], ["O", "4i", 0.3452, 0, 0.6755], ["H", "4i", 0.0282, 0, 0.0948], ["H", "4i", 0.037, 0, 0.6942]]}}, "notes_on_the_results": {"notes": ["Relaxed Ti₃O₅(OH)₂: space group C2/m, 24 atoms in the primitive cell, 12.03 Å³ per atom, 2.96 g/cm³", "Neighbours: Ti1 has 6 O (4 at 1.76 to 1.95 and 2 at 2.22 Å) [TiO₆ octahedron, uneven bonds, angles 74 to 105°]. Ti2 has 6 O (5 at 1.77 to 2.06 and 1 at 2.31 Å) [TiO₆ octahedron, uneven bonds, angles 78 to 108°]. Ti3 has 6 O (1 at 1.75, 4 at 1.97 to 2.01 and 1 at 2.38 Å) [TiO₆ octahedron, uneven bonds, angles 74 to 105°]. O1 has 1 H at 0.99 Å and 1 Ti at 1.76 Å. O2 has 1 H at 0.97 Å and 2 Ti at 1.91 and 2.22 Å (Ti–O–Ti 111°). O3 has 2 Ti at 1.77 and 2.01 Å (110° apart). O4 has 2 Ti at 1.75 and 1.90 Å (170° apart). O5 has 4 Ti (2 at 1.97, 1 at 2.22 and 1 at 2.31 Å, the nearest two 146° apart). O6 has 4 Ti (2 at 1.96, 1 at 2.06 and 1 at 2.38 Å). O7 has 3 Ti (2 at 1.95 and 1 at 1.99 Å). H1 has 1 O at 0.97 Å, and faces 1 O at 2.41 Å (O–H···O 133°). H2 has 1 O at 0.99 Å, and faces 1 O at 1.81 Å (O–H···O 169°). The shortest Ti–Ti distance is 3.10 Å.", "The strongest bonds, judged by their lengths, form layers, and the shortest contact between those is O–H at 1.81 Å. Between atoms other than H it is O–O at 2.78 Å.", "DFT ends in this structure both from the starting structure and from a learned potential's guess.", "Formation energy: −2.485 eV per atom, from hcp Ti (space group P6_3/mmc), O₂ molecules and H₂ molecules.", "Magnetism: no moments survive from a start with parallel spins.", "Band gap (PBE): 3.12 eV, indirect, from a point near k = (0.8, 0.35, −0.07) to the zone-boundary point k = (1, 0, 0). The least direct gap is 3.18 eV, at a point near k = (0.2, 0, 0.35). Here k is in the reciprocal axes of the conventional cell."]}, "run_times": {"this_calculation": ["VASP, PBE single point, 2 runs (24 atoms, 25 k-points, spin-polarised, light settings): 67 s to 3.8 min each on 32 vCPUs.", "The learned potential PET-OMat, finite-difference Hessian to precondition DFT's relaxation, 3 runs (24 atoms): 10 to 11 s each on 4 vCPUs, summing to 32 s.", "VASP, PBE relaxation, 3 runs (24 atoms): from 1.8 min (80 k-points, 1 step) to 4.5 min (25 k-points, 6 steps) on 32 vCPUs (Intel Xeon), summing to 9.0 min.", "VASP, PBE single point with band energies (24 atoms, 36 k-points, bands at 115 k-points): 6.2 min on 32 vCPUs (Intel Xeon).", "Together these used 11 vCPU-hours."]}}